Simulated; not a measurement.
{"formula": "CdIn4As4S", "space_group": "R3m", "property": "point defect", "of": {"defect": "Co on In's site", "site": ["In", "3a", 0, 0, 0.1996]}, "method": {"name": "HSE06 supercell at one k-point, with the atoms held where r²SCAN+rVV10 left them after a search in PBEsol, and corrected for its size", "program": "VASP 6.6.1, with our DFT code for the band gap and the permittivities, our DFT code for the step to the valence-band top, and pydefect 0.10.1 for the correction", "known_error": "Twelve levels of V to Ni in five semiconductors, none an oxide or halide, lay 0.2 eV too near the valence band on average and up to 0.75. Any check of this hybrid's levels against measurement, here or in the notes, used r²SCAN's step from the supercell's highest filled level to the valence-band top. None was repeated with the hybrid's own step, which is used here. That step is calculated in our DFT code, and is taken to be the same in VASP."}, "notes": ["Where Co has a partly filled d or f shell, its levels are less sure, since its structures and spins come from semilocal functionals, and a hybrid too can misplace such a shell.", "An electron that might trap itself beside it wasn't sought. Only the nearest neighbours are listed, so longer bonds may be left out."], "caution": "Some of these results are doubtful; see the notes after them.", "structure": {"cell": {"a": 4.275, "c": 52.262}, "sites": [["Cd", "3a", 0, 0, 0], ["In", "3a", 0, 0, 0.1996], ["In", "3a", 0, 0, 0.3983], ["In", "3a", 0, 0, 0.6003], ["In", "3a", 0, 0, 0.7988], ["As", "3a", 0, 0, 0.1489], ["As", "3a", 0, 0, 0.5496], ["As", "3a", 0, 0, 0.7481], ["As", "3a", 0, 0, 0.9504], ["S", "3a", 0, 0, 0.3504]], "relaxed_in": "r²SCAN+rVV10", "starting_structure": "a calculated one from the Materials Project"}, "values": {"host_band_gap_eV": 0.47, "stable_charges": [0, -1], "transition_levels": [{"charges": "0/-1", "above_valence_band_eV": null, "below_conduction_band_eV": null}]}, "ground_state": {"method": "r²SCAN+rVV10", "program": "our DFT code", "energy_above_hull_meV_per_atom": 13, "magnetic_order": "none"}, "notes_on_the_results": {"notes": ["Charges from +2 to −4 were calculated, in a supercell of 70 atoms whose images lie 11.3 Å apart. There, at one mean-value k-point, away from Γ, VASP relaxed 38 defect structures with PBEsol, and then, with r²SCAN+rVV10, the best at each charge that the defect held. A relaxation stops, often at its first step in the second functional, once it is predicted to gain under 4 meV more in the first or 8 meV in the second, and that gain is counted. One that runs out of steps may have up to 50 meV left. The size correction (after Kumagai and Oba) uses a static permittivity of 12.6 to 12.9 by axis, from our DFT code's perturbation theory with r²SCAN. That functional gives this crystal a direct gap of only 0.19 eV, so the permittivity is a rough one, from a coarse k-mesh that avoids the points of high symmetry. Of three sites it is on the one that is lowest at a charge of 0, by 0.02 and 0.10 eV in PBEsol. Its other charges were started only there, and on another site its levels may differ. Of the four sites that In has, only three were calculated.", "VASP then ran HSE06 on three of the defect's structures and on the perfect cell, with the atoms held. Those are the states that were stable in r²SCAN or might become so, with any other spin that lay lowest in PBEsol but that neither of the two could hold, and the hybrid hasn't tested any other charge. The valence-band top is the perfect cell's highest level, moved by HSE06's own step from its k-point to the true top, and the gap of 0.5 eV is HSE06's by our DFT code. The step from the perfect cell's highest filled level to the valence-band top is 0.24 eV, by two HSE06 runs in our DFT code on r²SCAN+rVV10's structures: the perfect supercell at its one k-point, and the crystal's own cell on a k-mesh. Having only one k-point shifts that level, usually downwards through the exact exchange, and counting the step from it cancels that error.", "A carrier is widely spread in the hybrid. In so small a cell its exchange with itself and the size correction then make its level too deep, so that isn't settled. In our tests such acceptors came out 0.15 to 0.35 eV deeper than measured.", "As the Fermi level rises through the gap, the defect's charge goes from 0 to −1. (0/−1) isn't settled, and came out 0.09 eV above the valence-band top and 0.38 eV below the conduction-band bottom. No positive state was found to be stable in the gap.", "Counting from the valence-band top, the study from r²SCAN+rVV10's energies, in the same gap, has (0/−1) at 0.14 eV.", "At a charge of 0, with two unpaired electrons and 83% of the atoms' spin on one Co, it has 4 As at 2.38 Å, where In had 4 As at 2.62 to 2.65 Å. At a charge of −1, with three unpaired electrons and 91% of the atoms' spin on one Co, it has 4 As at 2.40 Å, where In had 4 As at 2.62 to 2.65 Å.", "At a charge of 0 a carrier has a wide orbital, which in so small a cell gains up to 0.07 eV too much by exchange with itself, so it may be bound that much less.", "At least one of VASP's SCFs in the hybrid diverged. Our script discards such an SCF and tries again, with gentler mixing or else by direct minimisation (ALGO = All), which the inputs here may not show. A retry can fail too, or end in an electronic state that isn't the lowest.", "The remaining notes are on the crystal's structure and ground state.", "In r²SCAN+rVV10, a gap as narrow as this crystal's is often half the real one, or less."]}, "run_times": {"this_property": ["Our DFT code, r²SCAN single point, 2 runs (10 atoms): 8 s (49 k-points) and 16 s (169 k-points) on 4 vCPUs (AMD EPYC).", "Our DFT code, r²SCAN single point with band energies, 4 runs (10 atoms, 100 k-points): from 12 s (bands at 8 k-points) to 32 s (bands at 55 k-points) on 4 vCPUs, summing to 70 s.", "Our DFT code, HSE06 single point (10 atoms, 64 k-points): 59 s on 16 vCPUs (AMD EPYC).", "Our DFT code, HSE06 single point with band energies (10 atoms, 64 k-points, bands at 3 k-points): 1.8 min on 16 vCPUs (AMD EPYC).", "Our DFT code, r²SCAN DFPT permittivity and Born charges with their ground state (10 atoms, 25 k-points): 3.0 min on 4 vCPUs (AMD EPYC 9R45).", "Our DFT code, r²SCAN DFPT Γ-point phonons with their ground state (10 atoms, 25 k-points): 42 min on 4 vCPUs (Intel Xeon 6975P-C).", "pydefect, finite-size charge corrections, 39 runs: 2 to 4 s each on 4 vCPUs (AMD EPYC), summing to 1.8 min.", "Our DFT code, HSE06 single point of the perfect supercell for the step to the valence-band top (70 atoms, 1 k-point): 49 s on 16 vCPUs (Intel Xeon).", "Our DFT code, HSE06 single point with band edges for the step to the valence-band top (10 atoms, 98 k-points): 51 s on 16 vCPUs (Intel Xeon).", "Its runs, timed or not, include those on the perfect crystal, and the semilocal search for the defect's structures."]}}